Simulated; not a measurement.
{"subject": "A step of wet etching: the Si–N bond of SiCl(OH)₂–NHSiH₃, attacked in water by HF₂⁻ with NH₄⁺, with 3 further water molecules", "context": "The cluster is a free molecule that stands for one site of nitride with leftover Cl, with no lattice to hold it. The etchant is met in buffered HF. Clusters and etchants are crossed systematically, so this needn't be a workable etch, and one step's rate isn't a film's etch rate.", "cluster_smiles": "O[Si:1](O)(Cl)[NH:2][SiH3]", "etchant_smiles": "[F-:3].F.[NH4+]", "numbered_atoms": "1 is the centre, 2 leaves it, and 3 or an atom like it attacks. Protons on N, O, S and halogens are free to move, so the names are of the starting forms.", "total_charge": 0, "method": {"search": "A learned potential (OrbMol-v2), with a correction for the solvent that we fitted to DFT, searched at random for the complexes, intermediates and saddles, with protons passing directly or by way of the other molecules. It kept only paths on which the named etchant breaks the named bond, though a water may bind the centre too, and which leave the cluster's other bonds whole. So an attack by another of the molecules, on another bond or on a capping group may be faster. Most of that search ran on a quicker network that we taught to copy the potential, which then refined the lowest. All structures are closed shells, so no path by way of radicals, or of the solid's own electrons and holes, was searched.", "structures_and_vibrations": "B3LYP-D4 in PySCF, in a C-PCM continuum of water with SMD's radii (but at least 2 Å for metals), then converged the lowest candidates, followed each saddle downhill to both its ends by relaxations in short steps, and gave the vibrations, by differences of its forces. Its basis is def2-SVP on H to F, and def2-TZVP on heavier atoms without the main groups' f functions, with diffuse functions on N, chalcogens and halogens. Every structure, vibration and energy here is from DFT or beyond. ", "energies": "Final energies are single points by PySCF, in the def2-TZVPD basis with density fitting, in SMD's continuum of water at 25 °C, with SMD18's radii for Br and I and at least 2 Å for each metal. Elements past Kr have def2's scalar-relativistic core potentials, and there is no other relativity, no spin–orbit coupling and no counterpoise correction. The second continuum is C-PCM, with 1.2 times the van der Waals radii (1.32 Å for H, and at least 2.4 Å for metals) and no surface tensions. The values in a vacuum are on the same structures. There most ions with two or more negative charges don't bind their last electrons, which only the basis holds in. CCSD(T) is a composite estimate of its basis limit in a vacuum, with ωB97M-V's solvation energy added: Hartree–Fock in quadruple zeta, MP2's correlation extrapolated from triple and quadruple zeta (both by PySCF), and Psi4's DLPNO-CCSD(T) less its local MP2 in triple zeta, with its normal cut-offs, but for a tight one on pairs and looser ones on triples. The bases are jun-cc-pV(n+d)Z for H, B to F and Al to Cl, cc-pwCVnZ for the d block, and aug-cc-pwCVnZ less its highest diffuse shell for the heavier p block, with core potentials from Cu on. The d block's outer cores and the heavier p block's d shells are correlated, and other cores are frozen. On 14 small reactions of ours, the local approximation was 0.014 eV (0.6% of their mean size) from canonical CCSD(T) on average, and at most 0.04 eV (3%), and bound every complex a little too weakly.", "charges_and_bond_orders": "Charges, Wiberg's bond orders (both in intrinsic atomic orbitals) and frontier levels are ωB97M-V's in SMD. Atoms are numbered by their lines in that point's own structure, and angles are in degrees.", "free_energies": "A free energy adds to each method's energy the zero-point and thermal terms of a rigid rotor and harmonic oscillator, with Grimme's free-rotor entropy for soft modes, at 1 mol/L. Each state is the lowest arrangement that was found for it, with no symmetry number or entropy of conformers, so values are for one bond. Changes of conformer and of hydrogen bonds, the moves of protons away from an intermediate's centre or within the reactants' and products' complexes, and a metal's uptake of water are all taken to be fast.", "barriers_and_rates": "The barrier is the largest rise in free energy along the path, from the separate reactants, their complex, or any intermediate that is reached before that rise's top. B3LYP-D4, with estimated thermal terms, judges which minima off the path are so reached. But where such a minimum seemed deep enough to raise the barrier, and its way in lay within about 30 kJ/mol of that top, ωB97M-V at 25 °C settles it for all methods. Every method's barrier is along the path that is lowest by ωB97M-V, which needn't be its own lowest. Rates are Eyring's, with no tunnelling or recrossing. The continuum is that of pure water at 25 °C at every temperature, which is a rough stand-in for a hot or concentrated bath, and its own entropy is counted in the energy. Bringing molecules together costs a gas's entropy here, so a barrier from the separate reactants probably grows too fast with temperature, by roughly 15 kJ/mol in 100 K, and these rates give no reliable activation energy."}, "known_errors": "These calculations missed their check against measurements, in every method. On 31 measured rates of molecules in water, ωB97M-V's barriers are 13 kJ/mol (17%) off on average, which is over a hundredfold in rate. It orders 49 of 53 clearly different pairs of molecules' rates rightly, but its differences are about as far off as the measured ones are large. Against 19 etch rates of Si, Ge and their compounds, each taken as one site's barrier, it's 27 kJ/mol (30%) off, and orders only 16 of 21 clear pairs rightly, so it doesn't predict selectivities. Its 22 activation energies are 30 kJ/mol (51%) too low on average. No molecule tested an oxidation, fluoride's attack on Si, or any bond of Si or Ge but Si–O, and nothing tested HfO₂, ZrO₂, a low-k film or any III–V compound but AlN. For Si–N bonds, ωB97M-V's barriers are 38 kJ/mol (40%) too low on average against six etch rates of silicon nitride, and they wrongly make it faster than silica in dilute HF. In our own tests, three new searches in place of the one, with an earlier and less thorough way of following them up, moved 102 barriers by 4 kJ/mol (6%) on average, 13 of them by over 10, and by at most 26. Converging and vibrating the structures again in a triple-zeta basis on every atom moved 21 smaller cases' barriers by 1.2 kJ/mol (1.4%) on average, and by at most 4. The forces leave out the grid's response. Adding it, on a finer grid, moved 34 structures' free energies by 0.3 kJ/mol on average (0.4% of a typical barrier), and by at most 3.", "separate_reactants": {"about": "The zero of every level is the cluster alone at 1 mol/L, and the etchant together with its waters at 1 mol/L, each in the continuum. That leaves out the coming together of HF₂⁻ and NH₄⁺ from a dilute bath, whose free energy is +11 kJ/mol by ωB97M-V at 1 mol/L, from three waters round each.", "cluster": {"centre": "Si2", "centre's_charge": 1.75, "centre's_neighbours": [{"atoms": "Si2–N5", "group": "NH(Si), which leaves", "length_ang": 1.688, "bond_order": 0.81, "charge": -1.21, "hydrogen_bonds_accepted": 0}, {"atoms": "Si2–O1", "group": "OH", "length_ang": 1.632, "bond_order": 0.75, "charge": -0.9, "hydrogen_bonds_accepted": 0, "angle_from_the_leaving_atom": 106}, {"atoms": "Si2–O3", "group": "OH", "length_ang": 1.631, "bond_order": 0.77, "charge": -0.9, "hydrogen_bonds_accepted": 0, "angle_from_the_leaving_atom": 108}, {"atoms": "Si2–Cl4", "group": "Cl", "length_ang": 2.092, "bond_order": 0.81, "charge": -0.4, "hydrogen_bonds_accepted": 0, "angle_from_the_leaving_atom": 114}], "highest_filled_eV": -10.104, "lowest_empty_eV": 0.615}, "etchant_with_its_waters": {"molecules": "HF₂⁻ + NH₄⁺ + 3 H₂O", "highest_filled_eV": -11.541}}, "mechanism": "associative: the centre takes a new group, and the bond breaks afterwards", "lowest_path_found": [{"point": "the reactants' complex", "molecules": "Si₂H₆NO₂Cl + HF₂⁻ + NH₄⁺ + 3 H₂O", "free_energy_at_25_C_kJ_per_mol": {"ωB97M-V": 15.5, "PBE0-D3(BJ)": 7.6, "r²SCAN-D4": 7.9, "LC-ωPBE-D3(BJ)": 14.3, "ωB97M-V in C-PCM": 13.4}, "energy_without_thermal_terms_by_ωB97M-V_kJ_per_mol": -47.2, "centre": "Si2", "centre's_charge": 1.72, "centre's_neighbours": [{"atoms": "Si2–N5", "group": "NH(Si), which leaves", "length_ang": 1.693, "bond_order": 0.81, "charge": -1.2, "hydrogen_bonds_accepted": 0}, {"atoms": "Si2–O1", "group": "OH", "length_ang": 1.629, "bond_order": 0.76, "charge": -0.91, "hydrogen_bonds_accepted": 1, "angle_from_the_leaving_atom": 107}, {"atoms": "Si2–O3", "group": "OH", "length_ang": 1.627, "bond_order": 0.78, "charge": -0.91, "hydrogen_bonds_accepted": 1, "angle_from_the_leaving_atom": 110}, {"atoms": "Si2–Cl4", "group": "Cl", "length_ang": 2.099, "bond_order": 0.81, "charge": -0.4, "hydrogen_bonds_accepted": 0, "angle_from_the_leaving_atom": 113}]}, {"point": "saddle 1", "what": "Between the two ends of its descents, Si2–F7 forms and H19 moves from F7 to F8.", "unstable_mode_per_cm": "161i", "that_mode_mostly_changes": ["Si2–F7"], "free_energy_at_25_C_kJ_per_mol": {"ωB97M-V": 38.6, "PBE0-D3(BJ)": 44.0, "r²SCAN-D4": 35.7, "LC-ωPBE-D3(BJ)": 47.3, "ωB97M-V in C-PCM": 37.8}, "energy_without_thermal_terms_by_ωB97M-V_kJ_per_mol": -28.6, "centre": "Si2", "centre's_charge": 1.72, "centre's_neighbours": [{"atoms": "Si2–N5", "group": "NH(Si), which leaves", "length_ang": 1.702, "bond_order": 0.81, "charge": -1.19, "hydrogen_bonds_accepted": 0}, {"atoms": "Si2–O1", "group": "OH", "length_ang": 1.656, "bond_order": 0.7, "charge": -0.88, "hydrogen_bonds_accepted": 1, "angle_from_the_leaving_atom": 119}, {"atoms": "Si2–O3", "group": "OH", "length_ang": 1.631, "bond_order": 0.76, "charge": -0.9, "hydrogen_bonds_accepted": 1, "angle_from_the_leaving_atom": 121}, {"atoms": "Si2–Cl4", "group": "Cl", "length_ang": 2.139, "bond_order": 0.75, "charge": -0.44, "hydrogen_bonds_accepted": 0, "angle_from_the_leaving_atom": 100}, {"atoms": "Si2–F7", "group": "F", "length_ang": 2.394, "bond_order": 0.13, "charge": -0.59, "hydrogen_bonds_accepted": 1, "angle_from_the_leaving_atom": 77}], "other_changing_bonds": [{"atoms": "F7–H19", "length_ang": 1.171, "bond_order": 0.38}, {"atoms": "F8–H19", "length_ang": 1.112, "bond_order": 0.44}]}, {"point": "intermediate 1", "what": "an adduct", "molecules": "Si₂H₆NO₂ClF⁻ + HF + NH₄⁺ + 3 H₂O", "free_energy_at_25_C_kJ_per_mol": {"ωB97M-V": 5.4, "PBE0-D3(BJ)": 8.6, "r²SCAN-D4": 2.2, "LC-ωPBE-D3(BJ)": 12.3, "ωB97M-V in C-PCM": 4.0}, "energy_without_thermal_terms_by_ωB97M-V_kJ_per_mol": -67.9, "centre": "Si2", "centre's_charge": 1.77, "centre's_neighbours": [{"atoms": "Si2–N5", "group": "NH(Si), which leaves", "length_ang": 1.746, "bond_order": 0.72, "charge": -1.17, "hydrogen_bonds_accepted": 1}, {"atoms": "Si2–O1", "group": "OH", "length_ang": 1.664, "bond_order": 0.72, "charge": -0.91, "hydrogen_bonds_accepted": 0, "angle_from_the_leaving_atom": 121}, {"atoms": "Si2–O3", "group": "OH", "length_ang": 1.657, "bond_order": 0.72, "charge": -0.89, "hydrogen_bonds_accepted": 1, "angle_from_the_leaving_atom": 121}, {"atoms": "Si2–Cl4", "group": "Cl", "length_ang": 2.378, "bond_order": 0.5, "charge": -0.61, "hydrogen_bonds_accepted": 0, "angle_from_the_leaving_atom": 89}, {"atoms": "Si2–F7", "group": "F", "length_ang": 1.737, "bond_order": 0.46, "charge": -0.62, "hydrogen_bonds_accepted": 1, "angle_from_the_leaving_atom": 90}]}, {"point": "saddle 2", "what": "Between the two ends of its descents, H23 moves from O12 to N5 and H29 moves from F8 to O12.", "unstable_mode_per_cm": "999i", "that_mode_mostly_changes": ["N5–H23", "O12–H23"], "free_energy_at_25_C_kJ_per_mol": {"ωB97M-V": 21.7, "PBE0-D3(BJ)": 18.8, "r²SCAN-D4": 7.4, "LC-ωPBE-D3(BJ)": 24.4, "ωB97M-V in C-PCM": 24.9}, "energy_without_thermal_terms_by_ωB97M-V_kJ_per_mol": -52.2, "centre": "Si2", "centre's_charge": 1.78, "centre's_neighbours": [{"atoms": "Si2–N5", "group": "NH(Si), which leaves", "length_ang": 1.8, "bond_order": 0.62, "charge": -1.07, "hydrogen_bonds_accepted": 1}, {"atoms": "Si2–O1", "group": "OH", "length_ang": 1.657, "bond_order": 0.75, "charge": -0.9, "hydrogen_bonds_accepted": 0, "angle_from_the_leaving_atom": 121}, {"atoms": "Si2–O3", "group": "OH", "length_ang": 1.645, "bond_order": 0.75, "charge": -0.9, "hydrogen_bonds_accepted": 1, "angle_from_the_leaving_atom": 117}, {"atoms": "Si2–Cl4", "group": "Cl", "length_ang": 2.341, "bond_order": 0.53, "charge": -0.59, "hydrogen_bonds_accepted": 0, "angle_from_the_leaving_atom": 89}, {"atoms": "Si2–F7", "group": "F", "length_ang": 1.729, "bond_order": 0.46, "charge": -0.62, "hydrogen_bonds_accepted": 1, "angle_from_the_leaving_atom": 88}], "other_changing_bonds": [{"atoms": "N5–H23", "length_ang": 1.315, "bond_order": 0.41}, {"atoms": "F8–H29", "length_ang": 1.46, "bond_order": 0.19}, {"atoms": "O12–H23", "length_ang": 1.212, "bond_order": 0.43}, {"atoms": "O12–H29", "length_ang": 1.029, "bond_order": 0.65}]}, {"point": "intermediate 2", "what": "an adduct", "molecules": "Si₂H₇NO₂ClF + F⁻ + NH₄⁺ + 3 H₂O", "free_energy_at_25_C_kJ_per_mol": {"ωB97M-V": -7.2, "PBE0-D3(BJ)": -2.0, "r²SCAN-D4": -11.4, "LC-ωPBE-D3(BJ)": -0.4, "ωB97M-V in C-PCM": -7.8}, "energy_without_thermal_terms_by_ωB97M-V_kJ_per_mol": -86.8, "centre": "Si2", "centre's_charge": 1.8, "centre's_neighbours": [{"atoms": "Si2–N5", "group": "NH₂(Si), which leaves", "length_ang": 1.909, "bond_order": 0.48, "charge": -0.96, "hydrogen_bonds_accepted": 0}, {"atoms": "Si2–O1", "group": "OH", "length_ang": 1.631, "bond_order": 0.78, "charge": -0.92, "hydrogen_bonds_accepted": 0, "angle_from_the_leaving_atom": 91}, {"atoms": "Si2–O3", "group": "OH", "length_ang": 1.658, "bond_order": 0.71, "charge": -0.88, "hydrogen_bonds_accepted": 1, "angle_from_the_leaving_atom": 89}, {"atoms": "Si2–Cl4", "group": "Cl", "length_ang": 2.35, "bond_order": 0.55, "charge": -0.57, "hydrogen_bonds_accepted": 0, "angle_from_the_leaving_atom": 176}, {"atoms": "Si2–F7", "group": "F", "length_ang": 1.628, "bond_order": 0.59, "charge": -0.59, "hydrogen_bonds_accepted": 0, "angle_from_the_leaving_atom": 90}]}, {"point": "saddle 3", "what": "Between the two ends of its descents, Si2–N5 breaks.", "unstable_mode_per_cm": "172i", "that_mode_mostly_changes": ["Si2–N5"], "free_energy_at_25_C_kJ_per_mol": {"ωB97M-V": 3.4, "PBE0-D3(BJ)": 8.4, "r²SCAN-D4": -2.5, "LC-ωPBE-D3(BJ)": 11.2, "ωB97M-V in C-PCM": 6.1}, "energy_without_thermal_terms_by_ωB97M-V_kJ_per_mol": -72.4, "centre": "Si2", "centre's_charge": 1.79, "centre's_neighbours": [{"atoms": "Si2–N5", "group": "NH₂(Si), which leaves", "length_ang": 2.421, "bond_order": 0.22, "charge": -0.97, "hydrogen_bonds_accepted": 0}, {"atoms": "Si2–O1", "group": "OH", "length_ang": 1.62, "bond_order": 0.79, "charge": -0.93, "hydrogen_bonds_accepted": 0, "angle_from_the_leaving_atom": 85}, {"atoms": "Si2–O3", "group": "OH", "length_ang": 1.617, "bond_order": 0.8, "charge": -0.93, "hydrogen_bonds_accepted": 0, "angle_from_the_leaving_atom": 87}, {"atoms": "Si2–Cl4", "group": "Cl", "length_ang": 2.155, "bond_order": 0.73, "charge": -0.46, "hydrogen_bonds_accepted": 0, "angle_from_the_leaving_atom": 172}, {"atoms": "Si2–F7", "group": "F", "length_ang": 1.622, "bond_order": 0.59, "charge": -0.58, "hydrogen_bonds_accepted": 0, "angle_from_the_leaving_atom": 78}]}, {"point": "the products' complex", "molecules": "SiH₂O₂ClF₂⁻ + SiH₅N + NH₄⁺ + 3 H₂O", "free_energy_at_25_C_kJ_per_mol": {"ωB97M-V": -49.0, "PBE0-D3(BJ)": -40.7, "r²SCAN-D4": -51.0, "LC-ωPBE-D3(BJ)": -33.6, "ωB97M-V in C-PCM": -52.2}, "energy_without_thermal_terms_by_ωB97M-V_kJ_per_mol": -126.3, "centre": "Si2", "centre's_charge": 1.88, "centre's_neighbours": [{"atoms": "Si2–N5", "group": "NH₂(Si), which leaves", "length_ang": 4.046, "bond_order": 0, "charge": -1.01, "hydrogen_bonds_accepted": 1}, {"atoms": "Si2–O1", "group": "OH", "length_ang": 1.656, "bond_order": 0.72, "charge": -0.88, "hydrogen_bonds_accepted": 1}, {"atoms": "Si2–O3", "group": "OH", "length_ang": 1.654, "bond_order": 0.72, "charge": -0.88, "hydrogen_bonds_accepted": 1}, {"atoms": "Si2–Cl4", "group": "Cl", "length_ang": 2.393, "bond_order": 0.5, "charge": -0.61, "hydrogen_bonds_accepted": 0}, {"atoms": "Si2–F7", "group": "F", "length_ang": 1.621, "bond_order": 0.61, "charge": -0.59, "hydrogen_bonds_accepted": 0}, {"atoms": "Si2–F8", "group": "F", "length_ang": 1.677, "bond_order": 0.51, "charge": -0.6, "hydrogen_bonds_accepted": 2}]}], "barrier": {"at_25_C_kJ_per_mol": {"ωB97M-V": 38.6, "PBE0-D3(BJ)": 44.0, "r²SCAN-D4": 35.7, "LC-ωPBE-D3(BJ)": 47.3, "ωB97M-V in C-PCM": 37.8}, "range_over_the_methods_kJ_per_mol": 11.6, "that_range_as_percent_of_ωB97M-V's_barrier": 30, "by_ωB97M-V_it_runs": "from the separate reactants to saddle 1", "its_parts_by_ωB97M-V_kJ_per_mol": {"energy_in_a_vacuum": -37.6, "the_continuum": 9.0, "zero_point_energy": 10.0, "thermal_enthalpy": -2.8, "minus_T_times_entropy": 59.9}, "the_same_rise_by_the_structures'_B3LYP-D4_kJ_per_mol": 45.4}, "rates": [{"celsius": 25, "barrier_by_ωB97M-V_kJ_per_mol": 38.6, "log10_of_the_rate_per_second_with_1_mol_per_L_of_etchant_with_its_parts_together": {"ωB97M-V": 6.0, "PBE0-D3(BJ)": 5.1, "r²SCAN-D4": 6.5, "LC-ωPBE-D3(BJ)": 4.5, "ωB97M-V in C-PCM": 6.2}}, {"celsius": 80, "barrier_by_ωB97M-V_kJ_per_mol": 49.7, "log10_of_the_rate_per_second_with_1_mol_per_L_of_etchant_with_its_parts_together": {"ωB97M-V": 5.5, "PBE0-D3(BJ)": 4.7, "r²SCAN-D4": 5.9, "LC-ωPBE-D3(BJ)": 4.2, "ωB97M-V in C-PCM": 5.6}}], "net_reaction": {"about": "That bond's reaction with the neutral reagent, between separate molecules in the continuum with no explicit water, each at 1 mol/L but for water, which is pure. Against eight measured equilibria, ωB97M-V's net reactions are 28 kJ/mol (109%) too favourable for the four in which HF replaces a borate's OH, and 6 (47%) off on average for the rest. Against the NBS tables (Wagman et al., J. Phys. Chem. Ref. Data 11, Suppl. 2, 1982), ωB97M-V in SMD hydrates a lone HF 14 kJ/mol (43%) too weakly, and a water 4 kJ/mol (16%) too strongly, which by itself makes the side with HF too high.", "smiles": "F + O[Si](O)(Cl)N[SiH3] >> N[SiH3] + O[Si](O)(F)Cl", "free_energy_at_25_C_kJ_per_mol": {"ωB97M-V": -61.2, "PBE0-D3(BJ)": -57.0, "r²SCAN-D4": -66.9, "LC-ωPBE-D3(BJ)": -55.8, "CCSD(T)": -60.9, "ωB97M-V in C-PCM": -62.5}, "energy_without_thermal_terms_by_ωB97M-V_kJ_per_mol": -55.2}, "starts_in_the_search": 9753, "series": ["Si(OH)₂R–NHSiH₃, in which what changes is the group R on the centre", "SiCl(OH)₂–NHSiH₃ with each etchant"], "structures_ang": {"the separate cluster": ["O 1.765 0.213 0.268", "Si 0.550 0.442 -0.798", "O 0.817 -0.125 -2.304", "Cl 0.283 2.509 -0.977", "N -0.790 -0.360 -0.156", "Si -1.158 -0.735 1.505", "H 2.536 0.800 0.277", "H 1.335 0.393 -2.939", "H -1.511 -0.622 -0.831", "H -2.620 -0.955 1.602", "H -0.752 0.394 2.377", "H -0.455 -1.956 1.975"], "the reactants' complex": ["O -1.313 0.240 -0.462", "Si -0.231 -0.145 -1.617", "O 1.306 -0.275 -1.101", "Cl -0.252 1.423 -3.012", "N -0.733 -1.619 -2.283", "Si -2.310 -2.355 -2.305", "F 1.806 1.148 3.074", "F 1.384 2.770 1.489", "N 1.369 -1.228 1.665", "O 2.698 1.893 -0.630", "O -1.118 2.603 0.654", "O -1.450 -1.549 1.678", "H -1.272 1.150 -0.028", "H 1.855 0.561 -0.965", "H -0.006 -2.141 -2.776", "H -3.349 -1.305 -2.432", "H -2.591 -3.134 -1.072", "H -2.370 -3.273 -3.467", "H 1.614 1.905 2.359", "H 1.521 -1.000 0.665", "H 0.355 -1.448 1.794", "H 1.947 -2.029 1.937", "H 1.612 -0.397 2.241", "H 2.225 2.298 0.142", "H 2.630 2.544 -1.345", "H -0.194 2.694 1.002", "H -1.696 2.707 1.425", "H -1.898 -1.136 2.432", "H -1.539 -0.902 0.942"], "saddle 1": ["O -1.508 0.565 -0.943", "Si -0.211 -0.137 -1.697", "O 0.633 -1.068 -0.659", "Cl -1.159 -1.670 -2.850", "N 0.578 0.726 -2.933", "Si 1.580 2.148 -2.962", "F 0.880 1.629 -0.506", "F 0.797 2.143 1.716", "N -1.576 0.624 1.920", "O -0.497 -1.859 2.776", "O 1.699 -0.497 1.731", "O -0.482 -3.334 0.500", "H -2.366 0.503 -1.388", "H 1.060 -0.716 0.174", "H 0.444 0.315 -3.857", "H 1.902 2.321 -4.408", "H 0.899 3.390 -2.527", "H 2.874 2.010 -2.253", "H 0.836 1.923 0.626", "H -0.809 1.301 2.086", "H -2.441 0.951 2.360", "H -1.298 -0.303 2.309", "H -1.702 0.548 0.891", "H -0.629 -2.360 3.594", "H -0.573 -2.508 2.029", "H 1.518 0.442 1.930", "H 1.025 -0.993 2.248", "H -1.354 -3.512 0.116", "H -0.120 -2.580 -0.022"], "intermediate 1": ["O -0.161 -3.163 -1.038", "Si -0.288 -1.561 -0.605", "O 0.676 -0.466 -1.391", "Cl -1.826 -1.300 -2.399", "N -1.535 -1.024 0.494", "Si -1.731 -1.680 2.103", "F 0.811 -1.751 0.727", "F -0.579 3.264 -0.469", "N -0.275 1.714 -2.770", "O 3.021 0.498 -0.404", "O 1.702 0.520 2.014", "O -0.686 1.606 1.239", "H 0.444 -3.660 -0.466", "H 1.531 -0.187 -0.972", "H -2.426 -0.842 0.030", "H -1.495 -3.146 2.156", "H -0.819 -1.032 3.073", "H -3.132 -1.409 2.511", "H -0.434 2.408 -2.013", "H 0.094 0.833 -2.329", "H 0.398 2.086 -3.447", "H -1.160 1.512 -3.247", "H -1.052 0.748 0.897", "H 3.160 1.373 -0.798", "H 2.737 0.672 0.520", "H 2.005 0.488 2.934", "H 1.426 -0.392 1.786", "H 0.209 1.359 1.585", "H -0.614 2.528 0.280"], "saddle 2": ["O -0.412 -3.232 -0.725", "Si -0.295 -1.586 -0.573", "O 0.773 -0.708 -1.465", "Cl -1.810 -1.425 -2.349", "N -1.459 -0.678 0.457", "Si -1.949 -1.385 2.028", "F 0.745 -1.723 0.803", "F 0.589 2.826 -0.726", "N -0.111 1.549 -2.909", "O 2.555 1.031 -0.415", "O 1.777 0.382 2.239", "O -0.424 1.524 1.134", "H 0.125 -3.714 -0.076", "H 1.493 -0.205 -0.996", "H -2.291 -0.428 -0.086", "H -1.942 -2.862 1.955", "H -1.014 -0.918 3.071", "H -3.316 -0.890 2.304", "H 0.125 2.179 -2.088", "H 0.131 0.581 -2.613", "H 0.435 1.815 -3.734", "H -1.109 1.604 -3.133", "H -0.917 0.483 0.756", "H 1.918 1.776 -0.549", "H 2.539 0.883 0.551", "H 2.026 0.308 3.173", "H 1.500 -0.511 1.954", "H 0.369 1.248 1.663", "H -0.052 2.074 0.349"], "intermediate 2": ["O 0.330 -1.212 -0.642", "Si -1.160 -0.754 -1.120", "O -1.663 0.824 -1.216", "Cl -0.536 -0.659 -3.384", "N -1.803 -0.815 0.676", "Si -3.414 -0.077 1.030", "F -2.213 -1.926 -1.531", "F -0.166 0.493 2.349", "N 2.210 -0.425 1.783", "O 0.121 2.350 0.507", "O 2.651 1.491 -0.293", "O 2.496 -0.617 -2.196", "H 1.096 -1.106 -1.253", "H -1.799 -1.797 0.980", "H -1.106 -0.338 1.316", "H -4.321 -0.343 -0.104", "H -3.206 1.365 1.247", "H -3.919 -0.725 2.260", "H -1.581 1.233 -2.092", "H 1.239 -0.102 2.089", "H 0.015 1.715 1.265", "H 2.860 -0.429 2.574", "H 2.152 -1.367 1.385", "H -0.527 2.024 -0.145", "H 1.740 1.832 -0.120", "H 2.568 0.870 -1.044", "H 2.540 0.238 1.046", "H 2.125 -0.548 -3.092", "H 3.273 -1.193 -2.277"], "saddle 3": ["O -1.121 -2.448 -0.850", "Si 0.234 -2.298 -1.725", "O 0.441 -1.158 -2.852", "Cl -0.097 -3.966 -3.049", "N 0.840 -0.603 -0.107", "Si 2.535 -0.124 -0.116", "F 1.583 -2.927 -1.078", "F -1.183 1.685 -0.374", "N -0.173 2.236 2.003", "O -0.984 -0.319 2.946", "O 0.103 1.456 -2.599", "O -2.287 -0.463 0.514", "H -1.509 -1.693 -0.329", "H 0.361 -0.176 -2.676", "H 0.578 -1.034 0.784", "H 2.730 1.187 0.559", "H 3.002 -0.006 -1.515", "H 3.310 -1.160 0.602", "H 0.200 0.189 -0.238", "H -0.552 2.129 1.018", "H 0.844 2.362 1.978", "H -0.408 1.361 2.522", "H -0.599 3.045 2.466", "H -1.591 -0.363 3.700", "H -1.549 -0.452 2.148", "H 0.914 1.982 -2.535", "H -0.397 1.628 -1.751", "H -1.974 0.409 0.133", "H -3.251 -0.477 0.420"], "the products' complex": ["O 2.516 -0.301 1.556", "Si 2.286 0.334 0.044", "O 1.051 1.378 -0.304", "Cl 3.616 2.214 0.695", "N -0.830 -0.251 -2.469", "Si -1.118 1.434 -2.792", "F 3.407 0.046 -1.090", "F 1.367 -0.984 -0.437", "N -1.335 0.731 1.245", "O -2.498 -1.254 -0.404", "O 0.178 -1.023 2.922", "O -0.457 -2.770 0.816", "H 3.075 0.240 2.135", "H -0.002 -0.473 -1.911", "H -0.847 -0.864 -3.286", "H 0.066 2.190 -3.279", "H -1.617 2.100 -1.565", "H -2.170 1.490 -3.837", "H 1.267 2.316 -0.189", "H -1.903 0.071 0.663", "H -0.906 0.197 2.028", "H -0.571 1.113 0.660", "H -1.919 1.491 1.606", "H -2.002 -0.934 -1.203", "H -1.884 -1.906 0.006", "H 1.069 -0.803 2.570", "H 0.283 -1.127 3.879", "H -0.349 -2.310 1.676", "H 0.227 -2.345 0.267"]}, "run_times": ["search by a learned potential (OrbMol-v2) plus a model of solvation (29 atoms): 706 s on 32 vCPUs (AMD EPYC).", "convergence of saddles, with the descents to their ends, by B3LYP-D4 in C-PCM water, in PySCF, 3 runs (29 atoms): 526 to 815 s each on 8 vCPUs (AMD EPYC, Intel Xeon).", "relaxation of the lowest candidates by B3LYP-D4 in C-PCM water, in PySCF, 4 runs (29 atoms): 457 to 682 s each on 8 vCPUs (AMD EPYC).", "vibrations by B3LYP-D4 in C-PCM water, in PySCF, 7 runs (29 atoms): 596 to 945 s each on 32 vCPUs (AMD EPYC, Intel Xeon).", "search by a learned potential (OrbMol-v2) plus a model of solvation, 2 runs (12 to 17 atoms): 106 to 483 s each on 16 vCPUs (AMD EPYC).", "relaxation of the lowest candidates by B3LYP-D4 in C-PCM water, in PySCF, 5 runs (2 to 17 atoms): 12 to 201 s each on 4 vCPUs (AMD EPYC).", "vibrations by B3LYP-D4 in C-PCM water, in PySCF, 4 runs (2 to 12 atoms): 7 to 288 s each on 4 vCPUs (AMD EPYC, Intel Xeon).", "vibrations by B3LYP-D4 in C-PCM water, in PySCF (17 atoms): 161 s on 16 vCPUs (AMD EPYC).", "search by a learned potential (OrbMol-v2) plus a model of solvation, 3 runs (2 to 7 atoms): 11 to 127 s each on 4 vCPUs (AMD EPYC).", "def2-TZVPD single points in PySCF, in four functionals in SMD water, and in ωB97M-V also in C-PCM and a vacuum, 7 runs (29 atoms): 534 to 743 s each on 8 vCPUs (AMD EPYC, Intel Xeon).", "def2-TZVPD single points in PySCF, in four functionals in SMD water, and in ωB97M-V also in C-PCM and a vacuum, 5 runs (2 to 17 atoms): 11 to 171 s each on 4 vCPUs (AMD EPYC)."]}